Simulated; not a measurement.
{"formula": "PuCl4", "space_group": "Cmmm", "property": "band gap", "method": {"name": "HSE06, without phonons or spin–orbit coupling", "program": "dft", "known_error": "We have no test on such magnets, and in our tests on four magnetic dioxides of actinides HSE06 missed the measured gap by 0.3 eV on average."}, "notes": ["The least direct gap is taken within one spin.", "Spin–orbit coupling, which is left out, splits a partly filled f shell, and may change this gap markedly.", "Coordinates of k are in the reciprocal axes of the conventional cell.", "The remaining notes are on the crystal's structure and ground state.", "A partly filled 5f shell has several states in r²SCAN, and a calculation can end in one that is up to 0.1 eV per atom above the lowest, with another gap and another ranking of the magnetic orders.", "r²SCAN puts the filled 5f levels of plutonium too high and the empty ones too low, so the real gap may be much wider than r²SCAN's, as it was by 1.5 to 2 eV in our tests of three dioxides.", "r²SCAN+rVV10 can choose the wrong magnetic order, or give one to a crystal that really has none."], "caution": "The crystal's structure or ground state is in some doubt; see the notes after the results.", "structure": {"cell": {"a": 8.68, "b": 7.87, "c": 4.172}, "sites": [["Pu", "2a", 0, 0, 0], ["Cl", "4g", 0.2877, 0, 0], ["Cl", "4j", 0, 0.2142, 0.5]], "relaxed_in": "r²SCAN+rVV10", "starting_structure": "a calculated one from the Open Quantum Materials Database"}, "values": {"band_gap_eV": 2.46, "gap_type": "indirect", "valence_top_at": "zone-boundary point k = (1, 0, 0.5)", "conduction_bottom_at": "zone-boundary point k = (0.5, 0.5, 0.5)", "least_direct_gap_eV": 2.65, "least_direct_gap_at": "zone-boundary point k = (0, 0, 0.5)", "band_gap_with_spin_orbit_eV": null}, "ground_state": {"method": "r²SCAN+rVV10", "program": "dft", "energy_above_hull_meV_per_atom": 65, "band_gap_eV": 1.03, "band_gap_with_spin_orbit_eV": 0.97, "magnetic_order": "ferromagnetic", "kind_of_order_is_decided_in_this_method": false}, "notes_on_the_results": {"notes": ["Both edges belong to the majority spin.", "HSE06 with spin–orbit coupling isn't set up here for magnets. The change that the coupling makes in r²SCAN+rVV10 would leave a gap of 2.40 eV, but what it does to this partly filled shell there needn't hold in HSE06.", "The remaining notes are on the crystal's structure and ground state.", "The crystal lies 65 meV per atom above another structure of this formula, one built by analogy with a form of ThCl₄, in space group C2/c.", "The ground state's moments on plutonium are the spins alone, without the orbital moments that spin–orbit coupling brings. The real moments on plutonium, and their order, may be quite different, or they may vanish.", "The magnetic order is undecided, since the lowest states are too close to rank with confidence.", "The gap depends on the order: in r²SCAN+rVV10 and on the same k-points, another state, with opposed spins and no net moment, has a gap that is 0.13 eV wider."]}, "run_times": {"this_property": ["HSE06 single point with band energies, 2 runs (5 atoms, 54 k-points, bands at 4 k-points, spin-polarised): 56 to 98 s each on 16 vCPUs (Intel Xeon).", "PBEsol+U single point, 2 runs (5 atoms, 16 k-points, spin-polarised): 9 to 10 s each on 4 vCPUs (Intel Xeon).", "PBEsol+U search for the lowest filling of the orbitals (5 atoms, 16 k-points, spin-polarised, light settings): 18 s on 4 vCPUs (Intel Xeon).", "Together these used 44 vCPU-minutes."]}}